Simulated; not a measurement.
{"formula": "Y5Rh4Au", "space_group": "P4/mmm", "property": "Mössbauer parameters", "of": {"nucleus": "197Au"}, "method": {"name": "r²SCAN", "program": "dft", "known_error": "Those of linear gold(I) were 11 to 38% too small, and those of square-planar gold(III) up to 1.9 mm/s off, most of all where the measured one is near zero."}, "notes": ["Spin–orbit coupling is left out, which can move the gradients at and beside Au. In our tests it moved some heavy elements' by next to nothing, and Bi's in Bi₂Se₃ by over half.", "The line was fitted to shifts from −1.47 to +2.45 mm/s, so one outside that range may be further off."], "structure": {"cell": {"a": 3.417, "c": 17.619}, "sites": [["Y", "1a", 0, 0, 0], ["Y", "2g", 0, 0, 0.1952], ["Y", "2g", 0, 0, 0.3901], ["Rh", "2h", 0.5, 0.5, 0.0977], ["Rh", "2h", 0.5, 0.5, 0.2939], ["Au", "1d", 0.5, 0.5, 0.5]], "relaxed_in": "r²SCAN", "starting_structure": "a calculated one from the Alexandria database"}, "values": {"sites": {"Au": {"isomer_shift_mm_per_s": null, "quadrupole_splitting_mm_per_s": 0.29, "Vzz_1e21_V_per_m2": 2.75, "asymmetry": 0, "Vzz_axis": "along c"}}}, "ground_state": {"method": "r²SCAN", "program": "dft", "energy_above_hull_meV_per_atom": 9, "magnetic_order": "none"}, "notes_on_the_results": {"notes": ["The parameters are for atoms at rest. Velocities are for the γ ray of 77.3 keV. The splitting has the sign of eQVzz, for the ground level's tabulated quadrupole moment Q of +547 mb (Stone, IAEA, INDC(NDS)-0833, 2021).", "At Au the isomer shift comes out as +6.35 mm/s.", "At Au, a coarser mesh of k-points changes the quadrupole splitting by 0.06 mm/s.", "By Löwdin's projections in the DFT code, Au's d orbitals hold 9.62 electrons, and dxy + dx²−y² − (dxz + dyz)/2 − dz² is 0.00, with z along the axis of Vzz. These counts move charge from anions to cations, so they compare only between sites with like neighbours, and to about 0.03 electron. A positive imbalance makes Vzz more positive, but uneven p orbitals, which aren't counted, often outweigh it.", "The isomer shift is against a source in Pt, from the density at the nucleus by a straight line that is fitted to the measured shifts of 12 sites. It misses those by nearly a fifth of their range, so the shift isn't given as a value."]}, "run_times": {"this_property": ["r²SCAN single point with electric field gradients (10 atoms, 1,944 k-points): 2.5 min on 4 vCPUs (Intel Xeon).", "r²SCAN single point with electric field gradients on a coarser k-mesh as a check (10 atoms, 900 k-points): 44 s on 4 vCPUs (Intel Xeon).", "r²SCAN single point (10 atoms, 400 k-points): 32 s on 4 vCPUs (AMD EPYC).", "Together these used 15 vCPU-minutes."]}}